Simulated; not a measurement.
{"series": "Ions by the loss of Br from SOₙBr2, in the gas", "what_changes": "the number of O ligands, n", "about": "These values are gathered from the members' own records, and the series may have further members that aren't given here. A pair of members is compared in the methods that have both. The methods disagree on it if two put it in opposite orders, each by more than any stated margin, and it's otherwise too close to tell if one is within that margin. Signs are counted likewise. A percentage is null where the mean size is within the margin. Agreement between methods doesn't show that they're right.", "quantities": [{"quantity": "the threshold at 0 K of dissociative attachment, with the electron on what is lost, in eV", "methods_and_checks": ["A threshold is the least energy that an electron has to bring for the parts at rest, with no barrier or resonance calculated, and a negative one means that the step gives out energy. Single points in PySCF, in a triple-zeta basis with diffuse functions (quadruple zeta for CCSD(T)), on ωB97X-D3(BJ) structures, with a shared spin–orbit shift and, unless the value is vertical, zero-point energy. A member may never have been made. Each ion has the lowest form that any start reached. Other isomers weren't searched for, and may lie lower. Thresholds of attachment aren't checked against measurements."], "members": [{"member": "e⁻ + SBr2 → SBr + Br⁻", "ωB97M-V": -1.21, "PBE0-D3(BJ)": -1.16, "r²SCAN-D4": -1.23, "B2GP-PLYP-D3(BJ)": -1.24, "CCSD(T)": -1.25}, {"member": "e⁻ + SOBr2 → SOBr + Br⁻", "ωB97M-V": -1.73, "PBE0-D3(BJ)": -1.61, "r²SCAN-D4": -1.6, "B2GP-PLYP-D3(BJ)": -1.66, "CCSD(T)": -1.69}, {"member": "e⁻ + SO2Br2 → SO2Br + Br⁻", "ωB97M-V": -1.48, "PBE0-D3(BJ)": -1.4, "r²SCAN-D4": -1.49, "B2GP-PLYP-D3(BJ)": -1.46, "CCSD(T)": -1.46}], "agreement": {"margin": 0.05, "all methods": {"on_each_member's_sign": {"agree": 3, "disagree": 0}, "on_each_pair's_order": {"agree": 3, "disagree": 0}}, "PBE0-D3(BJ) against ωB97M-V": {"on_each_member's_sign": {"agree": 3, "disagree": 0}, "on_each_pair's_order": {"agree": 3, "disagree": 0}, "mean_difference": 0.0833, "mean_absolute_difference_as_percent_of_the_mean_size": 5.7, "mean_absolute_difference_in_changes_between_members_as_percent_of_their_mean_size": 13.5}, "r²SCAN-D4 against ωB97M-V": {"on_each_member's_sign": {"agree": 3, "disagree": 0}, "on_each_pair's_order": {"agree": 3, "disagree": 0}, "mean_difference": 0.0333, "mean_absolute_difference_as_percent_of_the_mean_size": 3.6, "mean_absolute_difference_in_changes_between_members_as_percent_of_their_mean_size": 28.8}, "B2GP-PLYP-D3(BJ) against ωB97M-V": {"on_each_member's_sign": {"agree": 3, "disagree": 0}, "on_each_pair's_order": {"agree": 3, "disagree": 0}, "mean_difference": 0.02, "mean_absolute_difference_as_percent_of_the_mean_size": 2.7, "mean_absolute_difference_in_changes_between_members_as_percent_of_their_mean_size": 19.2}, "CCSD(T) against ωB97M-V": {"on_each_member's_sign": {"agree": 3, "disagree": 0}, "on_each_pair's_order": {"agree": 3, "disagree": 0}, "mean_difference": 0.00667, "mean_absolute_difference_as_percent_of_the_mean_size": 2.3, "mean_absolute_difference_in_changes_between_members_as_percent_of_their_mean_size": 15.4}}}, {"quantity": "the threshold at 0 K of dissociative ionisation, in eV", "methods_and_checks": ["A threshold is the least energy that an electron has to bring for the parts at rest, with no barrier or resonance calculated, and a negative one means that the step gives out energy. Single points in PySCF, in a triple-zeta basis with diffuse functions (quadruple zeta for CCSD(T)), on ωB97X-D3(BJ) structures, with a shared spin–orbit shift and, unless the value is vertical, zero-point energy. A member may never have been made. Each ion has the lowest form that any start reached. Other isomers weren't searched for, and may lie lower. The check that follows covers only the members that are marked as within it. On 16 measured thresholds of dissociative ionisation (of halomethanes, three hydrides and three carbonyls), ωB97M-V is off by a mean of 0.25 eV (2.1%), which passes the limit of 3% that was set beforehand, as do its trends."], "members": [{"member": "e⁻ + SBr2 → SBr⁺ + Br + 2 e⁻", "ωB97M-V": 11.4, "PBE0-D3(BJ)": 11.41, "r²SCAN-D4": 11.33, "B2GP-PLYP-D3(BJ)": 11.28, "CCSD(T)": 11.39}, {"member": "e⁻ + SOBr2 → SOBr⁺ + Br + 2 e⁻", "ωB97M-V": 10.88, "PBE0-D3(BJ)": 11.14, "r²SCAN-D4": 11.16, "B2GP-PLYP-D3(BJ)": 10.91, "CCSD(T)": 10.88}, {"member": "e⁻ + SO2Br2 → SO2Br⁺ (rearranged) + Br + 2 e⁻", "note": "SO2Br⁺ has 1 new O–Br contact at a bonding distance (1.85 Å). So this value isn't comparable with an intact ion's.", "ωB97M-V": 11.36, "PBE0-D3(BJ)": 11.84, "r²SCAN-D4": 11.91, "B2GP-PLYP-D3(BJ)": 11.51, "CCSD(T)": 11.47}], "agreement": {"margin": 0.05, "all methods": {"on_each_member's_sign": {"agree": 3, "disagree": 0}, "on_each_pair's_order": {"agree": 2, "disagree": 0, "too_close_to_tell": 1}}, "PBE0-D3(BJ) against ωB97M-V": {"on_each_member's_sign": {"agree": 3, "disagree": 0}, "on_each_pair's_order": {"agree": 2, "disagree": 0, "too_close_to_tell": 1}, "mean_difference": 0.25, "mean_absolute_difference_as_percent_of_the_mean_size": 2.2, "mean_absolute_difference_in_changes_between_members_as_percent_of_their_mean_size": 90.4}, "r²SCAN-D4 against ωB97M-V": {"on_each_member's_sign": {"agree": 3, "disagree": 0}, "on_each_pair's_order": {"agree": 2, "disagree": 0, "too_close_to_tell": 1}, "mean_difference": 0.253, "mean_absolute_difference_as_percent_of_the_mean_size": 2.7, "mean_absolute_difference_in_changes_between_members_as_percent_of_their_mean_size": 119.2}, "B2GP-PLYP-D3(BJ) against ωB97M-V": {"on_each_member's_sign": {"agree": 3, "disagree": 0}, "on_each_pair's_order": {"agree": 2, "disagree": 0, "too_close_to_tell": 1}, "mean_difference": 0.02, "mean_absolute_difference_as_percent_of_the_mean_size": 0.9, "mean_absolute_difference_in_changes_between_members_as_percent_of_their_mean_size": 51.9}, "CCSD(T) against ωB97M-V": {"on_each_member's_sign": {"agree": 3, "disagree": 0}, "on_each_pair's_order": {"agree": 2, "disagree": 0, "too_close_to_tell": 1}, "mean_difference": 0.0333, "mean_absolute_difference_as_percent_of_the_mean_size": 0.4, "mean_absolute_difference_in_changes_between_members_as_percent_of_their_mean_size": 23.1}}}, {"quantity": "the threshold at 0 K of dissociative attachment, with the electron on what remains, in eV", "methods_and_checks": ["A threshold is the least energy that an electron has to bring for the parts at rest, with no barrier or resonance calculated, and a negative one means that the step gives out energy. Single points in PySCF, in a triple-zeta basis with diffuse functions (quadruple zeta for CCSD(T)), on ωB97X-D3(BJ) structures, with a shared spin–orbit shift and, unless the value is vertical, zero-point energy. A member may never have been made. Each ion has the lowest form that any start reached. Other isomers weren't searched for, and may lie lower. Thresholds of attachment aren't checked against measurements."], "members": [{"member": "e⁻ + SBr2 → SBr⁻ + Br", "ωB97M-V": -0.5, "PBE0-D3(BJ)": -0.3, "r²SCAN-D4": -0.28, "B2GP-PLYP-D3(BJ)": -0.46, "CCSD(T)": -0.52}, {"member": "e⁻ + SOBr2 → SOBr⁻ + Br", "note": "The singlet of SOBr⁻ lies too close to its triplet to be sure of its spin.", "ωB97M-V": -0.52, "PBE0-D3(BJ)": -0.27, "r²SCAN-D4": -0.23, "B2GP-PLYP-D3(BJ)": -0.5, "CCSD(T)": -0.49}, {"member": "e⁻ + SO2Br2 → SO2Br⁻ + Br", "ωB97M-V": -2.43, "PBE0-D3(BJ)": -2.13, "r²SCAN-D4": -2.12, "B2GP-PLYP-D3(BJ)": -2.38, "CCSD(T)": -2.37}], "agreement": {"margin": 0.05, "all methods": {"on_each_member's_sign": {"agree": 3, "disagree": 0}, "on_each_pair's_order": {"agree": 2, "disagree": 0, "too_close_to_tell": 1}}, "PBE0-D3(BJ) against ωB97M-V": {"on_each_member's_sign": {"agree": 3, "disagree": 0}, "on_each_pair's_order": {"agree": 2, "disagree": 0, "too_close_to_tell": 1}, "mean_difference": 0.25, "mean_absolute_difference_as_percent_of_the_mean_size": 21.7, "mean_absolute_difference_in_changes_between_members_as_percent_of_their_mean_size": 5.2}, "r²SCAN-D4 against ωB97M-V": {"on_each_member's_sign": {"agree": 3, "disagree": 0}, "on_each_pair's_order": {"agree": 2, "disagree": 0, "too_close_to_tell": 1}, "mean_difference": 0.273, "mean_absolute_difference_as_percent_of_the_mean_size": 23.8, "mean_absolute_difference_in_changes_between_members_as_percent_of_their_mean_size": 4.7}, "B2GP-PLYP-D3(BJ) against ωB97M-V": {"on_each_member's_sign": {"agree": 3, "disagree": 0}, "on_each_pair's_order": {"agree": 2, "disagree": 0, "too_close_to_tell": 1}, "mean_difference": 0.0367, "mean_absolute_difference_as_percent_of_the_mean_size": 3.2, "mean_absolute_difference_in_changes_between_members_as_percent_of_their_mean_size": 1.6}, "CCSD(T) against ωB97M-V": {"on_each_member's_sign": {"agree": 3, "disagree": 0}, "on_each_pair's_order": {"agree": 2, "disagree": 0, "too_close_to_tell": 1}, "mean_difference": 0.0233, "mean_absolute_difference_as_percent_of_the_mean_size": 3.2, "mean_absolute_difference_in_changes_between_members_as_percent_of_their_mean_size": 4.1}}}]}